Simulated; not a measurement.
{"formula": "Ti5TaPt2", "space_group": "P-4m2", "property": "a calculation that gave no result", "of": {"calculation": "a metal's optical spectrum", "settings": {"wavelength": 633, "thickness": 10, "windows": true}}, "method": {"name": "a metal's optical spectrum, for the crystal as relaxed in r²SCAN", "program": "dft"}, "caution": "The crystal's structure or ground state is in some doubt; see the notes after the results.", "structure": {"cell": {"a": 5.062, "c": 5.031}, "sites": [["Ti", "1a", 0, 0, 0], ["Ti", "4k", 0.2495, 0.5, 0.2464], ["Ta", "1d", 0, 0, 0.5], ["Pt", "2g", 0, 0.5, 0.7479]], "relaxed_in": "r²SCAN", "starting_structure": "a calculated one from the Open Quantum Materials Database"}, "ground_state": {"method": "r²SCAN", "program": "dft", "energy_above_hull_meV_per_atom": 0, "magnetic_order": "antiferromagnetic"}, "notes_on_the_results": {"notes": ["The electrons settled in another state when the spectrum was calculated.", "The remaining notes are on the crystal's structure and ground state.", "DFT often gives a metal weak moments that the real one lacks, so this one's may not be real."]}, "run_times": {"this_calculation": ["r²SCAN single point with independent-particle optics (8 atoms, 686 k-points, 80 empty bands, spin-polarised): 16 min on 16 vCPUs (AMD EPYC)."]}}